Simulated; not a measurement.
{"formula": "Nb", "space_group": "Im-3m", "property": "dilute substitutional solute", "of": {"solute": "Ge"}, "method": {"name": "r²SCAN supercell, relaxed in a fixed cell and corrected for its strain", "program": "dft", "known_error": "In pure non-magnetic metals, plain r²SCAN missed 22 measured heats of solution by 0.13 eV on average and up to 0.5, 32 changes of volume by 0.6 Å³ and up to 3.8, with transition metals' the worst, and 18 bindings with a vacancy by 0.07 eV and up to 0.2, and all three heats at saturation were 0.3 to 0.7 eV too high."}, "notes": ["One atom of Ge took the place of one of Nb in a supercell of 54 atoms that repeats every 9.9 Å, and the atoms were relaxed in the fixed cell.", "No site between the atoms was calculated. Each relaxation kept its starting symmetry, so a lower form with less would have been missed. Zero-point motion and the entropy of vibrations are left out."], "structure": {"cell": {"a": 3.302}, "sites": [["Nb", "2a", 0, 0, 0]], "relaxed_in": "r²SCAN", "starting_structure": "a measured one from the Crystallography Open Database"}, "values": {"replaces": "Nb", "heat_of_solution_from_its_element_eV": -1.0, "heat_of_solution_at_saturation_eV": 0.53, "change_of_volume_Å3_per_solute_atom": -3.7, "strongest_binding_with_a_neighbouring_vacancy_eV": 0.47}, "ground_state": {"method": "r²SCAN", "program": "dft", "energy_above_hull_meV_per_atom": 0, "magnetic_order": "none"}, "notes_on_the_results": {"notes": ["Its heat of solution is −1.00 eV, counted from Ge (space group Fd-3m), so dissolving it gives off heat. At saturation the heat is 0.53 eV, with a chemical potential, counted from the element at 0 K, of −1.53 eV for Ge, in equilibrium with solid Nb₂Ge from Alexandria. The higher that is, the less dissolves.", "Relaxing moves the nearest atoms: 14 Nb by 0.02 Å inwards on average. By the cell's stress and the host's bulk modulus, each atom of Ge would shrink the crystal by 3.7 Å³, or 20% of a mean atom's volume. No moment was put on the solute.", "Its binding energy with a vacancy of Nb at 3.30 Å is 0.47 eV, so they attract. There the Ge moves 0.13 Å away from the empty site. With other neighbours it is 0.42 eV for Nb at 2.86 Å. Each is counted from the solute and the vacancy in cells of their own, with every cell corrected for its strain."]}, "run_times": {"this_property": ["Choice of a supercell: 4 s on 16 vCPUs (AMD EPYC).", "r²SCAN single point, 3 runs (1 atom, 6,912 k-points): 3 to 5 s each on 4 vCPUs (AMD EPYC), summing to 12 s.", "r²SCAN single point, 8 runs: from 23 s (53 atoms, 3×3×3 k-mesh, spin-polarised) to 84 s (53 atoms, 128 k-points) on 16 vCPUs (AMD EPYC), summing to 6.9 min.", "r²SCAN relaxation in a fixed cell, 8 runs (3×3×3 k-mesh): from 17 s (54 atoms, 4 steps) to 69 s (53 atoms, 7 steps) on 16 vCPUs (AMD EPYC), summing to 4.8 min.", "Together these used 3.1 vCPU-hours.", "Its runs, timed or not, include those on the perfect crystal, but not any shared ones behind its elements' energies and its competing phases."]}}